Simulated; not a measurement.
{"formula": "Mo3Se2S4", "space_group": "P3m1", "property": "piezoelectric response", "method": {"name": "r²SCAN+rVV10, from the Berry phases and stresses of strained cells, the Born charges and the vibrations at Γ, at 0 K, with the response to a field in r²SCAN", "program": "dft", "known_error": "In our tests of r²SCAN on three crystals like wurtzite, d₃₃ was 2 to 20% from the measured one, and a soft crystal's coefficients, or those whose electrons' and atoms' parts largely cancel, can be much further off."}, "notes": ["The coefficients are the independent ones of one domain, in Voigt's notation, with x along a and y in the plane of a and b. e is for a held strain, and d for a free crystal. Both change sign in the inverted crystal."], "caution": "Some of these results are doubtful; see the notes after them.", "structure": {"cell": {"a": 3.214, "c": 19.581}, "sites": [["Mo", "1a", 0, 0, 0], ["Mo", "1a", 0, 0, 0.3572], ["Mo", "1b", "1/3", "2/3", 0.673], ["Se", "1b", "1/3", "2/3", 0.0863], ["Se", "1b", "1/3", "2/3", 0.9137], ["S", "1a", 0, 0, 0.5942], ["S", "1a", 0, 0, 0.7518], ["S", "1b", "1/3", "2/3", 0.2785], ["S", "1b", "1/3", "2/3", 0.436]], "relaxed_in": "r²SCAN+rVV10", "starting_structure": "a calculated one from the Alexandria database"}, "values": {"largest_longitudinal_e_C_per_m2": null, "largest_longitudinal_d_pC_per_N": null, "largest_shear_d_pC_per_N": null, "size_of_hydrostatic_d_pC_per_N": null, "largest_longitudinal_g_mV_m_per_N": null, "largest_thickness_coupling_k2_percent": null, "largest_shear_thickness_coupling_k2_percent": null, "largest_clamped_film_e31f_C_per_m2": null, "largest_harvesting_figure_GPa": null, "e_C_per_m2": null, "d_pC_per_N": null}, "ground_state": {"method": "r²SCAN+rVV10", "program": "dft", "energy_above_hull_meV_per_atom": 20, "magnetic_order": "none"}, "notes_on_the_results": {"notes": ["No reliable coefficients were found. With the atoms free, the lowest eigenvalue of the elastic constants, which counts a shear's constant twice, is −483.0 GPa, and still −14.8 GPa with the vibrations and strains stiffened by their likely error, so in this method the structure is mechanically unstable. The lowest eigenvalue belongs to the strain ε₄, with x along a and y in the plane of a and b. What the strained cells gave in r²SCAN+rVV10 follows. Those numbers are for a cell that is held in this shape, and don't count as results. Elastic constants, with the atoms free and no field: C₁₁ = 210, C₁₂ = 52.7, C₁₃ = 8.5, C₃₃ = 42.8, C₄₄ = −241 and C₁₄ = −1.1 GPa. Piezoelectric stress coefficients, with x along a and y in the plane of a and b: e₁₅ = 0.06, e₂₂ = −0.17, e₃₁ = 0.00 and e₃₃ = −0.01 C/m².", "The lowest vibration at Γ, at 4 cm⁻¹, is too near zero to tell whether the crystal would distort.", "The remaining notes are on the crystal's structure and ground state.", "At its size, the gap in r²SCAN+rVV10 is typically 20 to 40% too narrow, by our tests, and can be under half the real one."]}, "run_times": {"this_property": ["r²SCAN+rVV10 finite-difference Γ-point phonons with their ground state (9 atoms, 200 k-points): 78 s on 16 vCPUs (AMD EPYC).", "r²SCAN DFPT permittivity and Born charges with their ground state (9 atoms, 200 k-points, further k-points of its own for the field's response): 22 s on 16 vCPUs (AMD EPYC).", "r²SCAN+rVV10 single point with Berry-phase polarisation (9 atoms, 588 k-points): 28 s on 4 vCPUs (AMD EPYC).", "r²SCAN+rVV10 single point with Berry-phase polarisation, 4 runs (9 atoms, 588 k-points): 18 to 23 s each on 16 vCPUs (AMD EPYC), summing to 85 s.", "Together these used 51 vCPU-minutes."]}}